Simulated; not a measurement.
{"series": "NH3* + F* → NH2* + HF* on Ir(211)", "what_changes": "the layer that covers the face", "about": "These values are gathered from the members' own records, and the series may have further members that aren't given here. A pair of members is compared in the methods that have both. The methods disagree on it if two put it in opposite orders, each by more than any stated margin, and it's otherwise too close to tell if one is within that margin. Signs are counted likewise. A percentage is null where the mean size is within the margin. Agreement between methods doesn't show that they're right.", "quantities": [{"quantity": "the top above the reactants, in eV", "methods_and_checks": ["Plane-wave PAW DFT. rev-vdW-DF2 made the structures and vibrations, from starts that learned potentials proposed, and r²SCAN+rVV10, optB88-vdW and RPBE are single points on those structures. optB88-vdW is close kin to rev-vdW-DF2, so their agreement shows little. RPBE has no dispersion, so it binds large fragments too weakly, to the slab and to each other. A star marks what is adsorbed. Energies are electronic, with no zero-point energy unless they say so. PET-MAD ran with D3 dispersion. A covered cell keeps its whole layer, and no barrier to getting through that is counted. Against 15 barriers of small molecules on Ru, Rh, Ir and NiAl, derived from measurements (three are those of functionals that match molecular beams, one of them RPBE), the mean absolute error was 0.41 eV (46% of the mean size) in rev-vdW-DF2, 0.50 (55%) in r²SCAN+rVV10, 0.35 (39%) in optB88-vdW and 0.16 (18%) in RPBE. On average rev-vdW-DF2 put the 7 from the gas 0.56 eV (77%) too low, the 5 splittings on the surface 0.29 eV (31%) too low and the 3 recombinations 0.28 eV (22%) too high. In rev-vdW-DF2, 29 differences between them of over 0.2 eV (0.87 on average) were 58% off, and 86% had the right sign. So rev-vdW-DF2 missed our pass mark (0.2 eV and 25%, with differences under 50% off and 85% right in sign). RPBE met it. Trends between faces are barely tested. No measured case had a halogen, a precursor or a large ligand, or was on Mo or a silicide. That check is of clean faces. Among spectators only two values were checked, water's binding among O on Ru and CO's barrier to burning among O on Rh (with 0.44 of a layer, against the measured 0.5), and the mean absolute error was 0.18 eV (20% of the mean size) in rev-vdW-DF2, 0.33 (37%) in r²SCAN+rVV10, 0.18 (21%) in optB88-vdW and 0.27 (30%) in RPBE. These are too few for a pass."], "members": [{"member": "none", "rev-vdW-DF2": 0.8, "r²SCAN+rVV10": 0.91, "optB88-vdW": 0.83, "RPBE": 0.72}, {"member": "F*, 14 in the cell, or 12.8 a nm²", "note": "Its own record lists doubts. ", "rev-vdW-DF2": 1.34, "r²SCAN+rVV10": 0.92, "optB88-vdW": 1.3, "RPBE": 1.68}], "agreement": {"margin": 0.05, "all methods but RPBE": {"on_each_member's_sign": {"agree": 2, "disagree": 0}, "on_each_pair's_order": {"agree": 0, "disagree": 0, "too_close_to_tell": 1}}, "all methods": {"on_each_member's_sign": {"agree": 2, "disagree": 0}, "on_each_pair's_order": {"agree": 0, "disagree": 0, "too_close_to_tell": 1}}, "r²SCAN+rVV10 against rev-vdW-DF2": {"on_each_member's_sign": {"agree": 2, "disagree": 0}, "on_each_pair's_order": {"agree": 0, "disagree": 0, "too_close_to_tell": 1}, "mean_difference": -0.155, "mean_absolute_difference_as_percent_of_the_mean_size": 24.8, "mean_absolute_difference_in_changes_between_members_as_percent_of_their_mean_size": 98.1}, "optB88-vdW against rev-vdW-DF2": {"on_each_member's_sign": {"agree": 2, "disagree": 0}, "on_each_pair's_order": {"agree": 1, "disagree": 0}, "mean_difference": -0.005, "mean_absolute_difference_as_percent_of_the_mean_size": 3.3, "mean_absolute_difference_in_changes_between_members_as_percent_of_their_mean_size": 13.0}, "RPBE against rev-vdW-DF2": {"on_each_member's_sign": {"agree": 2, "disagree": 0}, "on_each_pair's_order": {"agree": 1, "disagree": 0}, "mean_difference": 0.13, "mean_absolute_difference_as_percent_of_the_mean_size": 19.6, "mean_absolute_difference_in_changes_between_members_as_percent_of_their_mean_size": 77.8}}}]}